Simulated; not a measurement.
{"formula": "BiFeO3", "space_group": "R3c", "property": "band gap and magnetic moments under pressure", "method": {"name": "r²SCAN+U (U = 2.5 eV on Fe), from cells of slightly less and more volume with the shape and atoms relaxed, at 0 K", "program": "dft", "known_error": "In our tests of r²SCAN on nine mostly stiff crystals without moments, the gap's dE/d ln V was on average 1.0 eV from the measured one and its dE/dP 7 meV per GPa, though a soft crystal's error per GPa can be many times that, and those tests say nothing of a magnet's slopes."}, "notes": ["The slopes leave out spin–orbit coupling, which can change them.", "The remaining notes are on the crystal's structure and ground state.", "In our tests on oxides, the gap in r²SCAN with a U missed measured ones by 0.5 eV on average, and was about as often too wide as too narrow.", "r²SCAN+U can choose the wrong magnetic order, or give one to a crystal that really has none."], "values": {"gap_slope_with_pressure_meV_per_GPa": -10.7, "gap_slope_with_log_volume_eV": 1.15, "least_direct_gap_slope_with_log_volume_eV": 1.55, "log_moment_slope_with_log_volume": 0.16, "hydrostatic_bulk_modulus_GPa": 107}, "measured": ["The measured bulk modulus is 100 ± 6 GPa, at room temperature, by x-ray diffraction under pressure, on a powder (Zhang et al., arXiv:1308.6340, 2013).", "Crystals usually soften as they warm, so a modulus that is measured at room temperature tends to lie below the true one at 0 K.", "Measured: bulk modulus 100 GPa (powder, synchrotron XRD in a diamond anvil cell at room temperature).", "Measured: pressure slope of the gap -58 meV/GPa (rhombohedral, single crystal, below 3.4 GPa, optical absorption under pressure)."], "structure": {"cell": {"a": 5.586, "c": 13.906}, "sites": [["Bi", "6a", 0, 0, 0], ["Fe", "6a", 0, 0, 0.2207], ["O", "18b", 0.1094, 0.352, 0.2854]], "relaxed_in": "r²SCAN+U (U = 2.5 eV on Fe)", "starting_structure": "a measured one from the Crystallography Open Database"}, "ground_state": {"method": "r²SCAN+U", "program": "dft", "energy_above_hull_meV_per_atom": 4, "band_gap_eV": 2.58, "band_gap_with_spin_orbit_eV": 2.5, "magnetic_order": "antiferromagnetic"}, "notes_on_the_results": {"notes": ["With 2% less and more volume (steps of 0.02 in ln V), and the shape and atoms relaxed, in the same magnetic order, the pressure changes by +2.33 and −1.97 GPa, which is a bulk modulus of 107 GPa. Each 1% of volume changes a by 0.23% and c by 0.53%.", "The r²SCAN+U gap changes by −24 meV when squeezed and by +22 meV when stretched, so dE/d ln V is 1.15 eV and dE/dP is −10.7 meV per GPa.", "The least direct gap changes by −31 meV when squeezed and by +31 meV when stretched, so its dE/d ln V is 1.55 eV and its dE/dP is −14.4 meV per GPa.", "The integral of the spin density's size, which is 0.90 μB per atom, changes by −0.32% when squeezed and by +0.34% when stretched, so d ln m/d ln V is 0.16."]}, "run_times": {"this_property": ["r²SCAN+U relaxation in a fixed cell, 5 runs (10 atoms, 7×7×7 k-mesh, spin-polarised): from 29 s (1 step) to 1.8 min (7 steps) on 16 vCPUs, summing to 5.3 min.", "r²SCAN+U single point with band energies, 3 runs (10 atoms, 7×7×7 k-mesh, spin-polarised): from 27 s to 29 s (both of those: bands at 54 k-points) on 16 vCPUs, summing to 84 s.", "Together these used 1.8 vCPU-hours."]}}